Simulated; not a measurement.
{"step": "CH2CHCHC* → CHCHCHC* + H*", "face": "Ni(111)", "about": "Part of a network of reactions for the thermal atomic layer deposition of Ni on itself. The slab was cut from the crystal at rev-vdW-DF2's lattice (a = 3.497 Å), and is 6.1 Å thick, with its lowest 50% of atoms held. It's a magnet in rev-vdW-DF2, with up to 0.7 μB on an atom, and the learned potentials that proposed its structures take no spin. In rev-vdW-DF2's tests of this slab with Cl, CO and an adatom, a finer k-mesh than the energies' moved an energy of adsorption by up to 0.01 eV (0.8%), a wider cell (where the site was the same) by 0.007 eV (0.4%), and more held layers by 0.01 eV (0.6%), where the percentages are of those energies' mean size. r²SCAN+rVV10 makes the clean slab a stronger magnet than rev-vdW-DF2 does (0.81 μB an atom against 0.65), and can stand apart on it: counted from CH₄ and H₂, it puts a C atom 0.48 eV higher, against at most 0.13 on the pure metals without spin.", "method": "Plane-wave PAW DFT in our DFT code. rev-vdW-DF2 made the structures and vibrations, from starts that learned potentials proposed, and r²SCAN+rVV10, optB88-vdW and RPBE are single points on those structures. optB88-vdW is close kin to rev-vdW-DF2, so their agreement shows little, and RPBE has no dispersion, so it binds large fragments too weakly. A star marks what is adsorbed. Each fragment is alone in its cell on a clean face, where a film that grows is crowded and rough. Energies are electronic, with no zero-point energy unless they say so. The slab is Ni64, with its lowest 32 atoms held, in a cell of 0.85 nm² by 22.5 Å, with a dipole correction. Its k-mesh is 2×2 shifted for structures and 3×3 shifted for energies, which are extrapolated from a Gaussian smearing of 0.2 eV. Each energy had a search for lower electronic states. rev-vdW-DF2's also tested for a magnet, and the other methods have spin only where it found one. Wavenumbers are with the slab held still, so by the reduced mass the stretch of a bond to one of its atoms is too low, by up to about half where that atom is much the lighter. Reactants and products are each at their lowest found, and apart, from runs that aren't among those timed here. Atoms count as bonded within 1.22 times the sum of their covalent radii plus 0.1 Å, and hollows of different stacking aren't told apart.", "search": "The learned potential PET-MAD began 18 scans and 40 guesses with the bonds half made, and refined the lowest, which it also tried at 24 other places. Another learned potential climbed from 32 copies of the lowest tops. DFT tried 4 of the lowest paths, and a lower one may exist. Moves between sites and conformers are taken to be faster than the step. One calculator jumped between all these structures, which is the likely cause of any warning on its trajectory's energy.", "known_errors": ["Against 15 barriers of small molecules on Ru, Rh, Ir and NiAl, derived from measurements (three are those of functionals that match molecular beams, one of them RPBE), the mean absolute error was 0.41 eV (46% of the mean size) in rev-vdW-DF2, 0.50 (55%) in r²SCAN+rVV10, 0.35 (39%) in optB88-vdW and 0.16 (18%) in RPBE. On average rev-vdW-DF2 put the 7 from the gas 0.56 eV (77%) too low, the 5 splittings on the surface 0.29 eV (31%) too low and the 3 recombinations 0.28 eV (22%) too high. In rev-vdW-DF2, 29 differences between them of over 0.2 eV (0.87 on average) were 58% off, and 86% had the right sign. So rev-vdW-DF2 missed our pass mark (0.2 eV and 25%, with differences under 50% off and 85% right in sign). RPBE met it. Trends between faces are barely tested. No measured case had a halogen, a precursor or a large ligand, or was on Mo or a silicide.", "A random 162 steps were searched again on PET-MAD alone, about three times as hard and from another seed. In rev-vdW-DF2 its top was over 0.1 eV lower (about 14% of a typical barrier) in 24, and that much higher in 11. Only 10 of the lower ones were converged saddles that lead to the products, and those were at most 0.5 eV lower.", "As a test of the program alone, VASP made r²SCAN+rVV10 single points on the same structures for 1099 steps of smaller fragments without spin. Its barriers differed from our DFT code's by a mean 0.004 eV (0.6% of their mean size), and by at most 0.03."], "outcome": "The top is a saddle that was converged on DFT's forces, with a negative curvature along its mode. DFT relaxations from its two sides gave the structures before and after it. Those could stop at 0.05 eV/Å, so either may be a shelf and no true minimum.", "top_above_the_reactants_eV": {"rev-vdW-DF2": 0.65, "r²SCAN+rVV10": 0.63, "optB88-vdW": 0.74, "RPBE": 0.76, "range": "0.13 eV, 19% of their mean size (0.11 eV without RPBE)"}, "reaction_energy_eV": {"rev-vdW-DF2": 0.0, "r²SCAN+rVV10": -0.06, "optB88-vdW": 0.1, "RPBE": 0.16, "range": "0.22 eV, of values near zero (0.16 eV without RPBE)", "signs": "differ"}, "rates": {"about": "By transition-state theory, at kT/h over the highest in free energy of the top and the two sides, with no tunnelling, diffusion or count of equivalent paths. Where two fragments meet, a constant is per site, and is to be multiplied by both coverages. The adsorbate's atoms vibrate harmonically on a rigid slab, with imaginary modes and those under 50 cm⁻¹ raised to that, which understates the entropy of what is loosely bound.", "°C": [200, 300, 400], "forward": {"rev-vdW-DF2_zero_point_change_to_the_top_eV": -0.16, "rev-vdW-DF2_prefactor_over_the_top_at_300_°C_per_s": "5.2e+12", "log10_rate_constant_per_s": {"rev-vdW-DF2": [7.4, 8.4, 9.1], "r²SCAN+rVV10": [7.6, 8.6, 9.2], "optB88-vdW": [6.6, 7.7, 8.5], "RPBE": [6.3, 7.4, 8.3], "range": [1.3, 1.2, 0.9], "range_without_RPBE": [1.0, 0.9, 0.7]}}, "backward": {"rev-vdW-DF2_zero_point_change_to_the_top_eV": -0.02, "rev-vdW-DF2_prefactor_over_the_top_at_300_°C_per_s": "1.4e+13", "log10_rate_constant_per_s": {"rev-vdW-DF2": [6.2, 7.5, 8.4], "r²SCAN+rVV10": [5.8, 7.2, 8.1], "optB88-vdW": [6.5, 7.7, 8.6], "RPBE": [6.8, 8.0, 8.8], "range": [1.0, 0.8, 0.7], "range_without_RPBE": [0.7, 0.5, 0.5]}}}, "in_rev-vdW-DF2": {"apart": {"CH2CHCHC*": "C to 3 Ni; C to 1 Ni (×2); C to 2 Ni", "CHCHCHC*": "C to 3 Ni (×2); C to 1 Ni (×2)", "H*": "H to 3 Ni"}, "along_the_path": {"before": {"eV_against_the_top_on_the_structures_mesh": -0.64, "parting_C6–H7_Å": 1.11, "bonded": "C to 3 Ni; C to 1 Ni (×2); C to 2 Ni"}, "top": {"eV_against_the_top_on_the_structures_mesh": 0.0, "parting_C6–H7_Å": 1.64, "bonded": "C to 3 Ni; C to 1 Ni (×2); C to 2 Ni; H to 1 Ni"}, "after": {"eV_against_the_top_on_the_structures_mesh": -0.35, "parting_C6–H7_Å": 2.47, "bonded": "C to 3 Ni (×2); C to 1 Ni (×2); H to 3 Ni"}}, "at_the_top": {"bonds_to_the_slab_Å": {"C1–Ni(s)": [1.82, 1.83, 1.9], "C2–Ni(s)": [2.17], "C4–Ni(s)": [2.14], "C6–Ni(s)": [1.92, 1.99], "H7–Ni(s)": [1.58]}, "own_bonds_Å": {"C1–C2": 1.41, "C2–H3": 1.1, "C2–C4": 1.45, "C4–H5": 1.1, "C4–C6": 1.43, "C6–H8": 1.1}, "bader_charge_e": -0.76, "bader_charges_e": {"C1": -0.44, "C2": -0.06, "H3": 0.06, "C4": -0.07, "H5": 0.05, "C6": -0.3, "H7": -0.05, "H8": 0.06}, "work_function_eV": {"clean": 5.33, "with_it": 4.59}, "d_band_centre_of_the_bonded_atoms_when_clean_eV": -1.46, "moment_of_the_cell_μB": {"clean": 41.45, "with_it": 39.07}, "largest_move_of_a_slab_atom_Å": 0.18, "wavenumbers_cm-1": "939i 176 200 264 325 404 457 500 505 534 708 739 781 889 937 1105 1169 1213 1333 1390 1519 2938 3014 3029", "structure_Å": "C1 0.00 0.00 1.17; C2 -0.53 0.95 2.05; H3 -1.30 0.66 2.79; C4 0.00 2.29 2.19; H5 -0.49 2.90 2.96; C6 1.17 2.89 1.62; H7 2.20 1.67 1.25; H8 1.56 3.74 2.20; Ni(s) -0.09 -1.50 0.13; Ni(s) -1.38 0.71 0.06; Ni(s) 1.26 0.57 -0.03; Ni(s) -0.16 2.88 0.14; Ni(s) 2.36 2.75 0.12"}}, "run_times": ["a search for a fragment's poses with the learned potential PET-MAD (72 atoms): 663 s on 16 vCPUs (Intel Xeon).", "a search for a step's saddles with the learned potential PET-MAD (72 atoms): 762 s on 16 vCPUs (Intel Xeon).", "rev-vdW-DF2 search for a saddle and its ends in our DFT code, with the learned potential PET-MAD choosing the steps, 2 runs (72 atoms): 518 to 752 s each on 16 vCPUs (AMD EPYC).", "rev-vdW-DF2 relaxation of a slab in our DFT code (64 atoms): 78 s on 16 vCPUs (AMD EPYC).", "rev-vdW-DF2 single point on a slab in our DFT code, with a search for lower electronic states, 3 runs (64 to 72 atoms): 145 to 218 s each on 16 vCPUs (AMD EPYC, Intel Xeon).", "r²SCAN+rVV10 single point on a slab in our DFT code, with a search for lower electronic states, 2 runs (64 to 72 atoms): 479 to 550 s each on 16 vCPUs (AMD EPYC, Intel Xeon).", "optB88-vdW single point on a slab in our DFT code, with a search for lower electronic states, 2 runs (64 to 72 atoms): 145 to 158 s each on 16 vCPUs (AMD EPYC).", "RPBE single point on a slab in our DFT code, with a search for lower electronic states, 2 runs (64 to 72 atoms): 148 to 316 s each on 16 vCPUs (AMD EPYC, Intel Xeon).", "searches for saddles and their ends with a learned potential, and not DFT (72 atoms): 14 s on one shared H100.", "rev-vdW-DF2 force constants of an adsorbate by finite differences in our DFT code, 2 runs (72 atoms): 480 to 814 s each on 16 vCPUs (AMD EPYC, Intel Xeon)."]}